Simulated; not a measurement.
{"formula": "K3O(NO2)", "space_group": "I4cm", "property": "electric field gradients and quadrupole couplings", "method": {"name": "r²SCAN", "program": "dft", "known_error": "In our tests on 74 crystals, 83 quadrupole couplings of various elements lay typically 10% from the measured ones, and within 25% four times in five, though small ones can be far off."}, "notes": ["The gradients are for atoms at rest. Vzz is the tensor's principal value of largest size. A coupling is the size of eQVzz/h, for the isotope's tabulated quadrupole moment Q (Stone, IAEA, INDC(NDS)-0833, 2021). A site's number counts its element's sites in the structure's order."], "caution": "The crystal's structure or ground state is in some doubt; see the notes after the results.", "values": {"sites": {"K1": {"Vzz_1e21_V_per_m2": -8.38, "asymmetry": 0.0, "isotope": "39K", "quadrupole_coupling_size_MHz": 12.2, "highest_NQR_line_MHz": 6.11}, "K2": {"Vzz_1e21_V_per_m2": -7.48, "asymmetry": 0.04, "isotope": "39K", "quadrupole_coupling_size_MHz": 10.9, "highest_NQR_line_MHz": 5.46}, "N": {"Vzz_1e21_V_per_m2": -11.0, "asymmetry": 0.21, "Vzz_axis": "along c", "isotope": "14N", "quadrupole_coupling_size_MHz": 5.45, "highest_NQR_line_MHz": 4.37}, "O1": {"Vzz_1e21_V_per_m2": -0.5, "asymmetry": 0.0, "isotope": "17O", "quadrupole_coupling_size_MHz": 0.31, "highest_NQR_line_MHz": 0.093}, "O2": {"Vzz_1e21_V_per_m2": -19.4, "asymmetry": 0.59, "isotope": "17O", "quadrupole_coupling_size_MHz": 12.0, "highest_NQR_line_MHz": 3.4}}}, "structure": {"cell": {"a": 7.157, "c": 10.37}, "sites": [["K", "4a", 0, 0, 0], ["K", "8c", 0.1868, 0.6868, 0.2603], ["N", "4b", 0.5, 0, 0.0314], ["O", "4a", 0, 0, 0.2462], ["O", "8c", 0.1054, 0.6054, 0.9657]], "relaxed_in": "r²SCAN", "starting_structure": "a measured one from the Crystallography Open Database"}, "ground_state": {"method": "r²SCAN", "program": "dft", "energy_above_hull_meV_per_atom": 22, "magnetic_order": "none"}, "notes_on_the_results": {"notes": ["By Löwdin's projections, N's p orbital along the axis of Vzz holds 1.38 electrons, and the two across it 0.95 each on average. These counts move charge from anions to cations, so they compare only between sites with like neighbours, and to about 0.03 electron. In our tests such counts followed large changes of a gradient, but not always those of about 10%.", "The remaining notes are on the crystal's structure and ground state.", "In r²SCAN, a gap as narrow as this crystal's is often half the real one, or less."]}, "run_times": {"this_property": ["r²SCAN single point with electric field gradients (14 atoms, 144 k-points): 12 s on 4 vCPUs (AMD EPYC).", "r²SCAN single point (14 atoms, 144 k-points): 18 s on 4 vCPUs (AMD EPYC).", "Together these used 2.0 vCPU-minutes."]}}